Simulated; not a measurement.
{"formula": "CuFeS4", "space_group": "P2/m", "property": "relaxed structure and formation energy", "method": {"name": "r²SCAN", "program": "dft", "known_error": "On magnetic metals in our tests, it missed measured formation enthalpies by 0.08 eV per atom and volumes by 2% on average. Its competing phases and elements may have used any of our builds. Put on one zero, their energies agreed within 0.13 meV per atom in nine of ten, but about one magnetic run in fifty ended in another state."}, "notes": ["A learned potential took the relaxation's first steps, and DFT finished it. No distortion of lower symmetry was looked for, except any that an order of spins or orbitals brings, so the crystal may be unstable against one.", "The hull is built from a list of measured and predicted phases of these elements, in the same method. Most of those were relaxed by a learned potential and then loosely by DFT, which in a few left the potential's cell as it was.", "In our tests the cohesive energies of 22 transition metals missed by 0.4 eV per atom on average, and a compound carries its elements' errors in proportion.", "The states at the Fermi level are averaged over about 0.1 eV.", "A label such as S1 counts that element's sites, in the structure's order.", "Our list of phases has no other structure of this formula, so none was compared."], "caution": "Some of these results are doubtful; see the notes after them.", "values": {"formation_energy_eV_per_atom": -0.299, "energy_above_hull_meV_per_atom": 60, "cohesive_energy_eV_per_atom": 3.7, "band_gap_eV": 0.0, "states_at_fermi_level_per_eV_per_atom": 0.38, "unenhanced_sommerfeld_coefficient_mJ_per_K2_per_mol_of_atoms": 0.89, "density_g_per_cm3": 4.6, "volume_Å3_per_atom": 14.91, "magnetic_order": "ferromagnetic", "kind_of_order_is_decided_in_this_method": false, "net_moment_μB_per_formula_unit": 0.27, "dimensions_of_bonding": 3, "is_polar": false, "nearest_neighbours_Å": {"S–S": 2.07, "Fe–S": 2.26, "Cu–S": 2.41}, "neighbours": {"Cu": "6 S at 2.41 Å [CuS₆ octahedron]", "Fe": "6 S (2 at 2.26 and 4 at 2.30 Å) [FeS₆ octahedron, angles 81 to 99°]", "S1": "1 S at 2.14 Å, 2 Fe at 2.30 Å and 1 Cu at 2.41 Å", "S2": "1 S at 2.07 Å, 1 Fe at 2.26 Å and 2 Cu at 2.41 Å"}, "shortest_distances_of_other_pairs_Å": {"Cu–Cu": 3.49, "Fe–Fe": 3.49}, "lowest_mixture_of_other_formulas": [{"formula": "CuFeS2", "space_group": "I-42d", "share_of_atoms": 0.667, "formation_energy_eV_per_atom": -0.539, "structure_is_from": "the Materials Project"}, {"formula": "S", "share_of_atoms": 0.333}], "energy_above_that_mixture_meV_per_atom": 60}, "structure": {"cell": {"a": 4.578, "b": 3.486, "c": 5.607, "beta": 90.16}, "sites": [["Cu", "1a", 0, 0, 0], ["Fe", "1h", 0.5, 0.5, 0.5], ["S", "2m", 0.1977, 0, 0.3987], ["S", "2n", 0.3305, 0.5, 0.8773]], "relaxed_in": "r²SCAN", "before_relaxation": {"source": "a calculated one from the Open Quantum Materials Database", "space_group": "P2/m", "cell": {"a": 4.569, "b": 3.49, "c": 5.608, "beta": 90.31}, "sites": [["Cu", "1a", 0, 0, 0], ["Fe", "1h", 0.5, 0.5, 0.5], ["S", "2m", 0.202, 0, 0.3983], ["S", "2n", 0.3286, 0.5, 0.8756]]}}, "notes_on_the_results": {"notes": ["Through its 6 S, Cu shares edges with 2 Cu, and corners with 8 Fe. Through its 6 S, Fe shares edges with 2 Fe, and corners with 8 Cu.", "The formation energy is relative to fcc Cu, ferromagnetic bcc Fe and orthorhombic S₈.", "The magnetic order is undecided, since the lowest states are too close to rank with confidence. DFT often gives a metal weak moments that the real one lacks, so this one's may not be real."]}, "run_times": {"relaxation_and_ground_state": ["The learned potential PET-OMat, first guess at the structure, which DFT may not use (6 atoms): 10 s on 4 vCPUs (AMD EPYC).", "r²SCAN single point, 13 runs (6 atoms): from 8 s (504 k-points, light settings) to 22 s (1,152 k-points) on 4 vCPUs (AMD EPYC), summing to 3.1 min.", "r²SCAN single point, 17 runs (spin-polarised): from 11 s (12 atoms, 210 k-points, light settings) to 69 s (24 atoms, 126 k-points, light settings) on 16 vCPUs (AMD EPYC), summing to 6.8 min.", "r²SCAN relaxation, 6 runs: from 10 s (6 atoms, 420 k-points, 6 steps) to 2.2 min (24 atoms, 288 k-points, spin-polarised, 5 steps) on 16 vCPUs (AMD EPYC), summing to 3.7 min.", "r²SCAN single point (12 atoms, 252 k-points, spin-polarised, light settings): 26 s on 16 vCPUs (AMD EPYC).", "r²SCAN single point with band energies (6 atoms, 960 k-points, bands at 626 k-points, spin-polarised): 19 s on 16 vCPUs (AMD EPYC).", "Together these used 3.2 vCPU-hours."]}}